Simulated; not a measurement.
{"fragment": "C2H5", "formula": "C2H5", "covered_by": "C2H5*, 5 in the cell, or 4.9 a nm²", "face": "Ru(0001)", "about": "Part of a network of reactions for the thermal atomic layer deposition of Ru on itself. The slab was cut from the crystal at rev-vdW-DF2's lattice (a = 2.711, c = 4.276 Å), and is 6.4 Å thick, with its lowest 50% of atoms held. In rev-vdW-DF2's tests of this slab with Cl, CO and an adatom, a finer k-mesh than the energies' moved an energy of adsorption by up to 0.01 eV (0.5%), a wider cell (where the site was the same) by 0.01 eV (0.6%), and more held layers by 0.07 eV (3.3%), where the percentages are of those energies' mean size.", "method": "Plane-wave PAW DFT in our DFT code. rev-vdW-DF2 made the structures and vibrations, from starts that learned potentials proposed, and r²SCAN+rVV10, optB88-vdW and RPBE are single points on those structures. optB88-vdW is close kin to rev-vdW-DF2, so their agreement shows little. RPBE has no dispersion, so it binds large fragments too weakly, to the slab and to each other. A star marks what is adsorbed. Energies are electronic, with no zero-point energy unless they say so. PET-MAD ran with D3 dispersion. The slab is Ru64, with its lowest 32 atoms held, in a cell of 1.02 nm² by 22.5 Å, with a dipole correction. Its k-mesh is 2×2 shifted for structures and 3×3 shifted for energies, which are extrapolated from a Gaussian smearing of 0.2 eV. Each energy had a search for lower electronic states. rev-vdW-DF2's also tested for a magnet, and the other methods have spin only where it found one. In a bond or a structure the slab's atoms are marked (s) and the layer's (l), and z is from the slab's highest atom under the layer alone. Atoms count as bonded within 1.22 times the sum of their covalent radii plus 0.1 Å, and hollows of different stacking aren't told apart. Wavenumbers are with the slab held still, so by the reduced mass the stretch of a bond to one of its atoms is too low, by up to about half where that atom is much the lighter. The layer is held still too, so the stretch of a heavy atom's bond to one of its light atoms can be several times too low. The layer's copies are spectators, and whatever the equation names is added to them. Every structure has that same count, which stay whole on the slab but are arranged anew, and its energy is taken against the layer alone, as its own search arranged it, which needn't be the lowest way. What is added can squeeze the spectators into the rest of a small cell, which can cost more than on a wide face at this coverage. Only a metal atom that is added, bare or in a complex, may bond to spectators, and not if one of its ligands is their like. Any other bond to one counts as another species, and so as another step. Whether such a layer would form, or last at a process's temperature, isn't tested here.", "the_layer_alone_in_rev-vdW-DF2": {"copies_by_their_bonds": {"C to 3 Ru; H to 1 Ru": 2, "C to 2 Ru": 1, "C to 3 Ru; H to 1 Ru (×2)": 1, "C to 1 Ru": 1}}, "known_errors": ["Against 9 binding energies of H, O and small molecules on Ru, Rh and Ir, derived from measurements, the mean absolute error was 0.33 eV (29% of the mean size) in rev-vdW-DF2, 0.49 (43%) in r²SCAN+rVV10, 0.33 (29%) in optB88-vdW and 0.29 (25%) in RPBE. In rev-vdW-DF2, all of them were too strong. RPBE's error is mostly that of NH₃ and two alkanes, which it binds too weakly or not at all. In rev-vdW-DF2, 7 differences between them of over 0.2 eV (0.61 on average) were 25% off, and 100% had the right sign. So rev-vdW-DF2 missed our pass mark (0.2 eV and 25%, with differences under 50% off and 85% right in sign). Trends between faces are barely tested. No measured case had a halogen, a precursor or a large ligand, or was on Mo or a compound.", "That check is of clean faces. Among spectators only two values were checked, water's binding among O on Ru and CO's barrier to burning among O on Rh (with 0.44 of a layer, against the measured 0.5), and the mean absolute error was 0.18 eV (20% of the mean size) in rev-vdW-DF2, 0.33 (37%) in r²SCAN+rVV10, 0.18 (21%) in optB88-vdW and 0.27 (30%) in RPBE. These are too few for a pass.", "A lower arrangement may exist. A fragment that is no step's reactant has seldom had such a start.", "Of 161 random states and tops on covered faces, a search twice as long from another seed found one lower by over 0.1 eV for 29 (18%), by 1.12 eV at most, and only a higher one for 25. It found one for 1 of the 2 that had none.", "In 14 random cases with no spin in the narrower cells, VASP's r²SCAN+rVV10 gave the saddles' heights over their two ends within 0.008 eV of this program's on average (1.0% of their mean size), and 0.04 eV at worst."], "search": "The learned potential PET-MAD relaxed 72 starts, and then 48 changes to the lowest. Some were set aside, as a spectator broke up (15 starts); it broke up (2 starts). Another learned potential relaxed the lowest again. DFT relaxed 6 of the proposed structures.", "reaction": "2 CH4(g) → C2H5* + 1.5 H2(g)", "its_energy_eV": {"covered": {"rev-vdW-DF2": 1.13, "r²SCAN+rVV10": 1.13, "optB88-vdW": 1.1, "RPBE": 2.37, "range": "1.27 eV, 89% of their mean size (0.03 eV without RPBE)", "signs": "agree"}, "clean": {"rev-vdW-DF2": 0.74, "r²SCAN+rVV10": 0.72, "optB88-vdW": 0.82, "RPBE": 1.64}}, "rise_from_the_clean_face_eV": {"rev-vdW-DF2": 0.39, "r²SCAN+rVV10": 0.41, "optB88-vdW": 0.28, "RPBE": 0.73, "range": "0.45 eV, 99% of their mean size (0.13 eV without RPBE)", "signs": "agree"}, "in_rev-vdW-DF2": {"bonded": "C to 1 Ru", "bonded_on_the_clean_face": "C to 3 Ru; H to 1 Ru (×2)", "bonds_to_the_slab_Å": {"C1–Ru(s)": [2.17]}, "own_bonds_Å": {"C1–H2": 1.1, "C1–H3": 1.1, "C1–C4": 1.52, "C4–H5": 1.11, "C4–H6": 1.1, "C4–H7": 1.12}, "bader_charge_e": -0.29, "bader_charges_e": {"C1": -0.18, "H2": -0.04, "H3": -0.02, "C4": 0.02, "H5": -0.01, "H6": -0.02, "H7": -0.04}, "work_function_eV": {"the_layer_alone": 3.69, "with_it": 3.65}, "wavenumbers_cm-1": "100 151 221 235 262 402 539 859 915 990 1086 1191 1341 1386 1396 1428 2744 2883 2910 2961 2991", "to_the_nearest_spectators_Å": ["H3–H(l) 1.89", "H2–H(l) 2.08", "H7–H(l) 2.19"], "structure_Å": "C1 0.00 0.00 2.14; H2 0.85 -0.67 2.35; H3 -0.88 -0.48 2.61; C4 0.29 1.35 2.78; H5 0.71 1.26 3.80; H6 -0.60 2.00 2.84; H7 1.05 1.93 2.20; Ru(s) -0.37 -0.06 0.01; H(l) -2.66 -0.20 3.16; H(l) 0.57 -2.64 1.75; H(l) 0.91 4.11 2.33"}, "run_times": ["a search for a fragment's layers with the learned potential PET-MAD (141 atoms): 2,943 s on 16 vCPUs (AMD EPYC).", "anneals by molecular dynamics, and relaxations with a learned potential, and not DFT, 2 runs (99 to 106 atoms): 96 to 108 s each on one shared H100.", "relaxations with a learned potential, and not DFT, 3 runs (99 to 106 atoms): 2 s each on one shared H100.", "rev-vdW-DF2 relaxation of a slab in our DFT code, 15 runs (99 to 106 atoms): 39 to 290 s each on 16 vCPUs (AMD EPYC, Intel Xeon).", "rev-vdW-DF2 single point on a slab in our DFT code, with a search for lower electronic states, 5 runs (99 to 106 atoms): 37 to 326 s each on 16 vCPUs (AMD EPYC, Intel Xeon).", "a search for a fragment's poses with the learned potential PET-MAD (71 atoms): 97 s on 16 vCPUs (AMD EPYC).", "a search for a fragment's poses among spectators with the learned potential PET-MAD (106 atoms): 607 s on 16 vCPUs (Intel Xeon).", "r²SCAN+rVV10 single point on a slab in our DFT code, with a search for lower electronic states, 2 runs (99 to 106 atoms): 126 to 175 s each on 16 vCPUs (AMD EPYC).", "optB88-vdW single point on a slab in our DFT code, with a search for lower electronic states, 2 runs (99 to 106 atoms): 68 to 96 s each on 16 vCPUs (AMD EPYC, Intel Xeon).", "RPBE single point on a slab in our DFT code, with a search for lower electronic states, 2 runs (99 to 106 atoms): 62 to 79 s each on 16 vCPUs (AMD EPYC, Intel Xeon).", "rev-vdW-DF2 force constants of an adsorbate by finite differences in our DFT code, 2 runs (106 atoms): 268 to 373 s each on 16 vCPUs (AMD EPYC)."]}